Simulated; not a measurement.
{"material": "amorphous Al₀.₈La₀.₂O₁.₅ on GaN", "family": "amorphous insulators on GaN and silicon carbide", "design": {"channel": "GaN", "host": "Al", "guest": "La", "share": 0.2, "nitrogen": 0}, "what": "band alignment of amorphous Al₀.₈La₀.₂O₁.₅ on GaN(0001)", "method": "The line-up is the mean of 10 stacks in r²SCAN, and the insulator's edges are the median of 6 vibrating cells in dielectric-dependent PBE0. All were quenched with the learned potential PET-MAD. The channel's edges are HSE06's, with spin–orbit coupling. The code is our DFT code, but for the channel's lattice and spin–orbit shift and the permittivity, which are VASP's. The interfaces are abrupt, with no interlayer. A stack has a gap if r²SCAN gives it over 0.3 eV at its one k-point. The others are averaged in, and the barriers are unsound if they are the majority. VASP is version 6.6.1, in our patched build r9 for the channel, and our patched build r10 for the permittivity. Stacks and cells of the glass are tested by their structures, with limits of our own, and those that fail are left out of the means. A stack fails if no chain of bonds leads through its insulator, if it holds a molecule of N₂, or if it partly crystallised. A cell of the glass fails for either of the last two reasons, and also counts as partly crystallised if neighbouring cations' bond-order vectors q₆ overlap by over 0.5 on average. One with a bond between two anions is also run in r²SCAN on 2×2×2 k-points, and fails unless it has a gap of at least 0.5 eV there. Any that fail several tests are counted under only one. The method's own check against measurements was made without these tests. PET-MAD gives forces in two ways, as the gradient of its energy and by a quicker direct prediction, which needn't agree with it. The glass alone was quenched with the gradient. The stacks, and the glasses in the method's own check against measurements, were quenched with the direct forces. On average, the middles of the stacks' films are 95% as dense as the glass. The optical permittivity is from r²SCAN in VASP.", "check_against_measurements": {"summary": "Barriers for holes were compared with 18 photoemission values from three groups, mostly of simple oxides on GaN. A change of insulator within one group's values was 0.63 eV off, against 1.03 eV for predicting no change, but among the metal oxides alone it was hardly better than predicting no change. Barriers for electrons failed the same check (1.6 eV off, no better than no change), and oxynitrides, the interface's own dipole and the other properties are unchecked.", "properties": {"barrier for holes": {"bar": "missed, with an error in a change of 0.63 eV, where 0.5 was allowed and predicting no change gives 1.03", "least_change_taken_as_resolved": "0.65 eV"}}, "failed": {"barrier for electrons": "an error in a change of 1.63 eV, against a bar of 0.50 and 1.60 for predicting no change"}}, "known_limit": "Against 12 measured cases on GaN and SiC, ten of this method's conduction edges were within about 0.8 eV, as often high as low. MgO's was about 3 eV too low, and that of an oxide of Al and Ti 1.5 eV too high. So a change in the barrier for electrons between insulators was no better than predicting none.", "caveats": ["By our own rule, a cell is partly crystallised if its cations' strongest Bragg peak is over half a perfect crystal's. Glassy ones have 0.15 to 0.4 of it, and some lie between.", "The hybrid's gaps of these glasses can miss those of real films by about 2 eV either way. Silica's is 9.9 eV against a measured 8.9 (Afanas'ev and Stesmans, 2000), and MgO's barriers on GaN are 2.3 eV for holes and 0.1 for electrons, against a measured 1.2 and 2.8 (Supardan and colleagues, 2019)."], "against_photoemission": "This very pair wasn't compared. In the check's Al₂O₃ on GaN, the insulator's conduction edge over the channel's valence edge is 0.13 eV above the median of 3 series of measurements (whose values span 0.8 eV), and the barrier for holes is within 0.1 eV of the median of 2 series of measurements (whose values span 0.8 eV). This design may miss by another amount.", "percent_of_stacks_with_a_gap": 100.0, "channel_gap_ev": 3.154, "values": {"electron_barrier_ev": 2.245, "hole_barrier_ev": 1.315, "insulator_gap_ev": 6.714, "density_g_cm3": 3.713, "optical_permittivity": 2.93}, "standard_errors_of_sampling": {"electron_barrier_ev": 0.1, "hole_barrier_ev": 0.09, "insulator_gap_ev": 0.047, "density_g_cm3": 0.032, "optical_permittivity": 0.02}, "tests_of_the_structures": {"stacks": {"calculated": 10, "passed": 10}, "cells_of_the_glass": {"calculated": 6, "passed": 6}}, "definitions": "The barrier for holes is the channel's valence edge less the insulator's, and that for electrons is the insulator's conduction edge less the channel's. By our own rule, the glass's valence edge passes over one filled level for every 20 anions, which in oxides usually puts it 0.2 to 0.7 eV under the highest, and with nitrogen can put it further. Its conduction edge passes over up to as many empty levels that are spread over fewer than ten atoms.", "run_times": ["r²SCAN and HSE06 on the channel's crystal in our DFT code (4 atoms): 11 s on 16 vCPUs (Intel Xeon).", "melt and quench of the insulator on the channel with PET-MAD, 10 runs (302 atoms): 1,534 to 2,166 s each on 16 vCPUs (AMD EPYC, Intel Xeon).", "r²SCAN relaxation of the stack in our DFT code, 10 runs (392 atoms): 335 to 728 s each on 16 vCPUs (AMD EPYC, Intel Xeon).", "melt, quench and vibrations of the glass with PET-MAD, on its energy's gradient, 6 runs (115 atoms): 4,424 to 4,764 s each on 4 vCPUs (AMD EPYC).", "r²SCAN relaxation of the glass in our DFT code, 6 runs (115 atoms): 152 to 346 s each on 16 vCPUs (Intel Xeon).", "levels of the glass in our DFT code, once with HSE06 and twice with dielectric-dependent PBE0, 6 runs (115 atoms): 181 to 581 s each on 16 vCPUs (AMD EPYC, Intel Xeon)."]}